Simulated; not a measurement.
{"material": "amorphous Hf₇₀Si₃₀ oxide", "nominal_atomic_percent": {"Hf": 23.33, "O": 66.67, "Si": 10.0}, "how_its_cells_were_made": "The learned potential PET-MAD-S 1.6 cooled 6 melts of about 100 atoms (starting temperature 4000 to 4400 K) at 88 to 98 K/ps, with its pressure corrected to DFT's, to 45% of their starting temperature, and then to 300 K in a few ps. VASP, in r²SCAN+rVV10 without spin, then relaxed each glass's atoms and volume at 0 K. Springs kept the hot anions from pairing. So fast a quench leaves more disorder than a real glass has, and the composition may really crystallise or unmix.", "cell": "Number 5 of 6. One cell's values scatter about the glass's.", "atoms_in_the_cell": {"Hf": 23, "O": 66, "Si": 10}, "structure": {"method": "A learned potential's quench, last relaxed in r²SCAN+rVV10 by our DFT code.", "cubic_cell_side_angstrom": 10.816, "positions_angstrom": {"Hf": [[0.74, 5.78, 7.8], [1.1, 3.75, 5.33], [8.66, 2.44, 3.97], [10.13, 6.98, 10.27], [8.29, 10.45, 1.85], [5.29, 8.67, 5.81], [8.82, 7.26, 7.02], [0.5, 6.54, 3.95], [6.41, 3.09, 1.15], [10.45, 10.25, 4.65], [0.51, 1.06, 1.45], [4.73, 9.3, 1.02], [2.76, 6.74, 1.08], [2.44, 9.14, 3.42], [5.64, 2.52, 6.66], [5.47, 0.74, 3.5], [7.76, 10.66, 6.6], [3.52, 1.86, 0.29], [8.68, 3.39, 7.04], [9.62, 3.59, 10.36], [2.97, 3.57, 2.96], [2.91, 0.74, 5.99], [4.63, 10.0, 8.65]], "O": [[6.85, 6.78, 6.88], [2.81, 8.8, 1.44], [6.33, 10.22, 1.92], [8.8, 9.11, 3.3], [8.38, 10.02, 9.09], [4.69, 2.38, 2.29], [3.96, 3.18, 7.54], [3.3, 4.85, 1.57], [6.0, 9.08, 10.03], [1.65, 0.68, 10.51], [10.68, 5.16, 9.48], [9.1, 6.93, 4.87], [8.9, 5.47, 0.44], [2.24, 7.06, 3.09], [8.18, 8.82, 0.59], [1.06, 4.44, 3.45], [8.54, 4.13, 2.76], [9.72, 0.88, 2.89], [4.25, 0.02, 10.53], [10.03, 6.47, 2.45], [8.15, 7.44, 9.17], [2.14, 2.18, 4.76], [4.03, 10.41, 2.72], [7.28, 2.97, 5.29], [1.08, 0.01, 5.78], [9.15, 9.19, 6.23], [6.26, 5.07, 1.18], [7.21, 1.6, 2.67], [4.19, 7.06, 5.27], [4.6, 0.68, 7.35], [9.99, 3.24, 5.36], [2.53, 6.28, 8.38], [1.01, 6.68, 0.39], [1.45, 3.84, 7.41], [6.65, 8.02, 4.48], [7.97, 2.73, 0.11], [5.07, 7.41, 1.87], [4.29, 8.18, 7.72], [6.4, 10.55, 5.05], [2.59, 9.94, 8.49], [7.58, 6.64, 2.63], [5.34, 4.82, 6.14], [9.0, 0.81, 5.29], [3.83, 7.57, 10.27], [9.67, 2.76, 8.56], [4.64, 1.79, 5.03], [10.78, 0.07, 8.64], [10.52, 7.43, 8.18], [1.03, 10.46, 2.95], [2.04, 1.47, 7.91], [0.83, 5.78, 5.77], [3.23, 4.56, 4.76], [3.62, 9.78, 5.17], [6.33, 9.48, 7.39], [2.22, 2.03, 1.88], [7.29, 1.6, 7.44], [9.35, 5.3, 7.12], [6.92, 4.14, 7.83], [5.1, 5.87, 8.65], [10.61, 8.92, 10.33], [5.4, 5.37, 3.61], [9.64, 0.29, 0.34], [0.68, 8.47, 4.48], [5.24, 2.6, 10.54], [2.59, 3.13, 9.85], [10.72, 2.83, 0.93]], "Si": [[6.09, 5.48, 7.46], [5.95, 6.15, 2.3], [9.87, 10.21, 9.79], [7.57, 8.77, 9.89], [1.54, 0.25, 8.93], [2.57, 3.02, 8.27], [8.8, 5.54, 2.05], [3.91, 6.97, 8.76], [8.09, 7.74, 3.9], [4.48, 5.54, 4.95]]}}, "density": {"method": "The volume that VASP's r²SCAN+rVV10 gave after the learned potential's quench.", "known_error": "It was 4% from the measured density (root mean square) in 45 oxide glasses and dense films.", "g_per_cm3": 7.14}, "thermal_conductivity": {"method": "Calculated by the harmonic theory of Allen and Feldman, in r²SCAN+rVV10 without spin, by our plane-wave PAW DFT code. That relaxed the cell's atoms again at its volume, to 0.003 eV/Å, and found its force constants by perturbation theory, at 500 eV and Γ. They were interpolated to 4×4×4 wavevectors, with the long-ranged forces of the Born charges. A mode's diffusivity sums its couplings to the others by the heat flux, and we gave that sum's delta function a Gaussian's standard deviation of 1.2 meV, which is four spacings of the lower half of the modes. The modes have Bose–Einstein statistics, and the structure is frozen at every temperature. Anharmonicity, the long free paths of sound waves, any electrons' heat and a film's interfaces are left out.", "known_error": "It usually reads low, and it failed its check on films. For about 55 bulk oxide glasses at room temperature, it gave a median 0.8 of the measured value, and 0.65 to 1.1 for eight in ten. About a quarter of those were measured as diffusivities, which we multiplied by our own heat capacities. For 19 oxide and nitride films the median was 0.8 too, but that range was 0.5 to 1.6, and it predicted the changes between one laboratory's films no better than assuming none. In–Zn and In–Ga–Zn oxides read 0.45 to 0.75, and no oxide of Hf or Zr could be checked. Other temperatures are nearly unchecked, and the cold values can be much lower still, as Si₃N₄'s was at 100 K.", "at_300_k_w_per_m_k": 0.687, "along_x_y_and_z_at_300_k_w_per_m_k": [0.783, 0.665, 0.613], "by_temperature_w_per_m_k": {"100 K": 0.348, "150 K": 0.474, "200 K": 0.568, "250 K": 0.636, "300 K": 0.687, "400 K": 0.753, "500 K": 0.792, "600 K": 0.816}}, "dielectric_response": {"method": "Perturbation theory in r²SCAN+rVV10 by our DFT code, on a shifted 2×2×2 mesh, with the ions' part from the harmonic modes at Γ. One soft mode can dominate that part in a cell.", "known_error": "These weren't themselves checked against measurements. In 356 oxide cells both constants were a median 2% above those of a method in VASP, whose static constant erred by about 25% against measured oxides. That one was 1.6 to 1.8 times too high for five of nine films with much La or Zr, and only 0.4 to 0.6 of the four highest measured constants, those of Nb₂O₅, SrTa₂O₆, LaLuO₃ and a bismuth borate.", "electronic_dielectric_constant": 3.65, "static_dielectric_constant": 13.1, "mean_born_charges_e": {"Hf": 4.83, "O": -2.22, "Si": 3.56}}, "run_times": ["r²SCAN+rVV10 relaxation, perturbation theory with a field and Allen–Feldman sums in our DFT code (99 atoms): 819 s on 16 vCPUs (AMD EPYC)."]}